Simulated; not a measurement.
{"formula": "Ca5MgCu", "space_group": "P4/mmm", "property": "electric field gradients and quadrupole couplings", "method": {"name": "r²SCAN", "program": "dft", "known_error": "In our tests on 74 crystals, 83 quadrupole couplings of various elements lay typically 10% from the measured ones, and within 25% four times in five, though small ones can be far off."}, "notes": ["The gradients are for atoms at rest. Vzz is the tensor's principal value of largest size. A coupling is the size of eQVzz/h, for the isotope's tabulated quadrupole moment Q (Stone, IAEA, INDC(NDS)-0833, 2021). A site's number counts its element's sites in the structure's order."], "caution": "Some of these results are doubtful; see the notes after them.", "structure": {"cell": {"a": 5.067, "c": 9.144}, "sites": [["Ca", "1a", 0, 0, 0], ["Ca", "4i", 0, 0.5, 0.3074], ["Mg", "1c", 0.5, 0.5, 0], ["Cu", "1b", 0, 0, 0.5]], "relaxed_in": "r²SCAN", "starting_structure": "a calculated one from the Alexandria database"}, "values": {"sites": {"Ca1": {"Vzz_1e21_V_per_m2": 0.63, "asymmetry": 0.0, "isotope": "43Ca", "quadrupole_coupling_size_MHz": 0.625, "highest_NQR_line_MHz": 0.134}, "Ca2": {"Vzz_1e21_V_per_m2": 1.72, "asymmetry": 0.41, "isotope": "43Ca", "quadrupole_coupling_size_MHz": 1.7, "highest_NQR_line_MHz": 0.358}, "Mg": {"Vzz_1e21_V_per_m2": -1.16, "asymmetry": 0.0, "isotope": "25Mg", "quadrupole_coupling_size_MHz": 5.6, "highest_NQR_line_MHz": 1.68}, "Cu": {"Vzz_1e21_V_per_m2": -2.8, "asymmetry": 0.0, "Vzz_axis": "along c", "isotope": "63Cu", "quadrupole_coupling_size_MHz": 14.9, "highest_NQR_line_MHz": 7.44}}}, "ground_state": {"method": "r²SCAN", "program": "dft", "energy_above_hull_meV_per_atom": 91, "magnetic_order": "none"}, "notes_on_the_results": {"notes": ["By Löwdin's projections, Cu's d orbitals hold 9.77 electrons, and dxy + dx²−y² − (dxz + dyz)/2 − dz² is +0.01, with z along the axis of Vzz. These counts move charge from anions to cations, so they compare only between sites with like neighbours, and to about 0.03 electron. A positive imbalance makes Vzz more positive, but uneven p orbitals, which aren't counted, often outweigh it.", "At Ca1, Ca2 and Mg, a coarser mesh of k-points may change the gradient by up to a quarter, or by 0.04 × 10²¹ V/m² where it is small."]}, "run_times": {"this_property": ["r²SCAN single point with electric field gradients (7 atoms, 1,690 k-points): 12 s on 16 vCPUs (AMD EPYC).", "r²SCAN single point with electric field gradients (7 atoms, 810 k-points): 12 s on 4 vCPUs (AMD EPYC).", "r²SCAN single point (7 atoms, 384 k-points): 14 s on 4 vCPUs (AMD EPYC).", "Together these used 4.9 vCPU-minutes."]}}